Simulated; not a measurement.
{"formula": "Bi2CuSnS5", "space_group": "Cmc2_1", "property": "surface energy and work function", "of": {"face": "(0 0 1)", "terminations": ["S, with CuSn at 1.78 Å beneath it as cut", "S, with Bi at 0.59 Å beneath it as cut"]}, "method": {"name": "r²SCAN on a slab", "program": "dft", "known_error": "In our r²SCAN tests, work functions were 0.2 eV too low on average and up to 0.7 (37 faces of 16 crystals), and five elements' mean surface energies within 21% of measurement; compounds' are untested."}, "notes": ["The surface stress is rough: in our test on one face of a metal, it went from 0.8 to 1.9 N/m with the mesh and the thickness.", "The cut breaks 6.0 Bi–S (3.01 Å) and 3.0 Cu–S (2.31 Å) bonds per nm², for the two new faces together.", "The slab's two sides differ, so its energy and stress are their means, and any pair of numbers is in the order of the terminations.", "The slab is bare and stoichiometric. A learned potential (PET-OMat) chose its cut and starting positions, from which r²SCAN relaxed it, with its middle held. A reconstruction may have been missed, and no other thickness was tried.", "The values leave out spin–orbit coupling."], "caution": "Some of these results are doubtful; see the notes after them.", "values": {"mean_surface_energy_J_per_m2": 0.29, "work_function_eV": [5.36, 4.26], "mean_tensile_surface_stress_averaged_over_directions_N_per_m": 0.0, "outer_atoms_move_out_from_slab_middle_A": [{"S": -0.17}, {"S": -0.01}]}, "structure": {"cell": {"a": 3.896, "b": 17.137, "c": 12.435}, "sites": [["Bi", "4a", 0, 0.0983, 0], ["Bi", "4a", 0, 0.1422, 0.432], ["Cu", "4a", 0, 0.4973, 0.733], ["Sn", "4a", 0, 0.2024, 0.7353], ["S", "4a", 0, 0.0514, 0.795], ["S", "4a", 0, 0.2901, 0.0914], ["S", "4a", 0, 0.2931, 0.3921], ["S", "4a", 0, 0.366, 0.7792], ["S", "4a", 0, 0.4962, 0.0475]], "relaxed_in": "r²SCAN", "starting_structure": "a calculated one from the Alexandria database", "slab": {"atoms": 18, "thickness_A": 12.4, "surface_cell": {"a": 3.9, "b": 8.79, "gamma": 77.2}}}, "ground_state": {"method": "r²SCAN", "program": "dft", "energy_above_hull_meV_per_atom": 69, "magnetic_order": "none"}, "notes_on_the_results": {"notes": ["The atoms of so soft a crystal can stay where the learned potential left them, with forces under the limit, so the outer atoms' moves are unsure.", "Another cut of this face gives 0.27 J/m², as the mean of its two sides."]}, "run_times": {"this_property": ["The learned potential PET-OMat, first guess at the structure, which DFT may not use (18 atoms): 12 s on 4 vCPUs (AMD EPYC).", "The learned potential PET-OMat, screening and relaxations of candidate slabs, 3 runs (at most 112 atoms): from 52 s (1 face) to 6.3 min (14 faces) on 16 vCPUs, summing to 8.4 min.", "r²SCAN relaxation in a fixed cell, 5 runs (cell with vacuum): from 51 s (36 atoms, 30 k-points, 6 steps) to 2.5 min (108 atoms, 9 k-points, 7 steps) on 16 vCPUs, summing to 7.5 min.", "r²SCAN single point, 9 runs: from 24 s (18 atoms, 98 k-points, cell with vacuum) to 3.7 min (108 atoms, 20 k-points, cell with vacuum) on 16 vCPUs (AMD EPYC), summing to 12 min.", "Together these used 7.4 vCPU-hours.", "These runs were for 5 cuts of its faces together."]}}